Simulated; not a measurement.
{"formula": "FeP4", "space_group": "C222_1", "property": "Mössbauer parameters", "of": {"nucleus": "57Fe"}, "method": {"name": "r²SCAN", "program": "dft", "known_error": "In our tests its isomer shifts missed 37 measured ones by 0.07 mm/s on average, and its splittings were typically a quarter off, but far more in FeSi, FeP and FeSe and where d orbitals are nearly degenerate."}, "notes": ["The parameters are for atoms at rest. Velocities are for the γ ray of 14.41 keV. The splitting has the sign of eQVzz, for the excited level's tabulated quadrupole moment Q of +160 mb (Stone, IAEA, INDC(NDS)-0833, 2021).", "The isomer shift is against α-iron, at room temperature, from the density at the nucleus by a straight line that is fitted to the measured shifts of 37 sites.", "Where the asymmetry is near 1, the signs and Vzz's axis say little.", "The remaining notes are on the crystal's structure and ground state.", "A real form can lie above another if it is made at high pressure or temperature. DFT can also misrank two forms, as r²SCAN puts rutile above anatase, and hcp Co above bcc.", "r²SCAN puts the magnetic metals Cr, Fe and Co too low in energy beside many of their compounds, so one that has been made can seem unstable, most of all where that element is among its competing phases.", "The gap in r²SCAN is typically 20 to 30% too narrow, by our tests."], "caution": "The crystal's structure or ground state is in some doubt; see the notes after the results.", "structure": {"cell": {"a": 4.989, "b": 10.205, "c": 5.53}, "sites": [["Fe", "4b", 0, 0.1736, 0.25], ["P", "8c", 0.1802, 0.1823, 0.6339], ["P", "8c", 0.2116, 0.4812, 0.6976]], "relaxed_in": "r²SCAN", "starting_structure": "a measured one from the Crystallography Open Database"}, "values": {"sites": {"Fe": {"isomer_shift_mm_per_s": 0.06, "quadrupole_splitting_mm_per_s": -0.61, "Vzz_1e21_V_per_m2": -3.26, "asymmetry": 0.93, "Vzz_axis": "at 62° to its shortest bond (to P)"}}}, "ground_state": {"method": "r²SCAN", "program": "dft", "energy_above_hull_meV_per_atom": 27, "magnetic_order": "none"}, "notes_on_the_results": {"notes": ["By Löwdin's projections, Fe's d orbitals hold 7.13 electrons, and dxy + dx²−y² − (dxz + dyz)/2 − dz² is −0.13, with z along the axis of Vzz. These counts move charge from anions to cations, so they compare only between sites with like neighbours, and to about 0.03 electron. A positive imbalance makes Vzz more positive, but uneven p orbitals, which aren't counted, often outweigh it.", "The remaining notes are on the crystal's structure and ground state.", "The crystal lies 27 meV per atom above another structure of this formula, a measured one (COD 1539808) in space group C2/c."]}, "run_times": {"this_property": ["r²SCAN single point with electric field gradients (10 atoms, 300 k-points): 8 s on 4 vCPUs (AMD EPYC).", "r²SCAN single point (10 atoms, 300 k-points): 22 s on 4 vCPUs (AMD EPYC).", "Together these used 2.0 vCPU-minutes."]}}